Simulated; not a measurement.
{"material": "amorphous Ti₀.₉Zr₀.₁O₂ on monolayer MoS₂", "family": "amorphous insulators on monolayer channels", "design": {"channel": "MoS2", "host": "Ti", "guest": "Zr", "share": 0.1, "nitrogen": 0}, "what": "one periodic stack of amorphous Ti₀.₉Zr₀.₁O₂ and monolayer MoS₂, with two interfaces", "formula": "Mo12Ti34Zr4H8O80S24", "method": "A stack is periodic, with one perfect trigonal prismatic sheet of 12 formula units between the two faces of a film of the insulator. The film was melted and quenched alone by the learned potential PET-MAD, with every mass set to 25 u, and four hydrogens on each face, which extra anions balance (two H₂O in an oxide). Restraints kept it within 21 Å, the anions apart, and each hydrogen on an anion near its face. That potential, with D3's dispersion, laid the sheet on the film and set the stack's height. Then r²SCAN+rVV10 relaxed its atoms for up to about eight steps at Γ, and r²SCAN at one other k-point lined up the sheet and the film's middle by the potentials at their atoms. The insulator's edges are medians over 6 cells of the glass alone, which PET-MAD quenched and r²SCAN relaxed. They are from PBE0 with 1/ε∞ of exact exchange, in one snapshot of PET-MAD's zero-point and 300 K vibrations. The sheet is cut from the 2H crystal, as r²SCAN+rVV10 relaxes that. Its edges are the free sheet's in HSE06, each moved as spin–orbit coupling moves r²SCAN's. The code is our DFT code, but for the crystal, the spin–orbit shifts and the glass's ε∞, which are VASP's.", "check_against_measurements": {"summary": "This method failed its check, against 20 barriers for holes by photoemission on MoS₂ and WS₂ of one or more layers. A change of insulator was 1.31 eV off (root mean square), where 0.5 was allowed and predicting no change gives 1.28. The values were 1.0 eV off, and the worst, one each of TiO₂ and ZnO, 2.5 eV. Three changes of channel on silica were 0.95 eV off, against 0.57. Six conduction edges by internal photoemission were from 0.4 eV too low to 1.4 eV too high. These figures are from before hydrogen was tethered to the anions in the melt. The channel's gap, which the barrier for electrons subtracts, is unchecked, as are the density, the permittivity and the bonds.", "properties": {}}, "caveats": ["The barriers rest on the dipoles of the film's faces, which the potential and the assumed amount of hydrogen set, and the standard errors leave that out. The potential feels no long-range field, and nothing keeps a film unpolarised. So a stack's barriers are for the film's middle, between faces whose own can differ by 2 eV. An insulator that is grown on a sheet may meet it quite differently, and its screening of the sheet's gap isn't included.", "A stack has a gap if r²SCAN gives it over 0.3 eV at its one k-point. The others are averaged in, and the mean is unsound if they are the majority.", "By our own rule, a cell is partly crystallised if its cations' strongest Bragg peak is over half a perfect crystal's. Glassy ones have 0.15 to 0.4 of it, and some lie between.", "The hybrid's gaps of these glasses can miss those of real films by about 2 eV either way. Silica's is 9.9 eV against a measured 8.9 (Afanas'ev and Stesmans, 2000).", "The quick quench leaves defects in some films, such as molecules of water, or silicon with under four anions."], "against_photoemission": "This very pair wasn't compared. In the check's TiO₂ on monolayer MoS₂, the barrier for holes is within 0.1 eV of one group's measured value. In the check's TiO₂ on multilayer MoS₂, the barrier for holes is 2.49 eV above one group's measured value. Those two groups' measurements conflict by about 2.5 eV, once the calculated change with thickness is allowed for. This design may miss by another amount.", "this_stack": {"electron_barrier_ev": 0.306, "hole_barrier_ev": 2.442, "r2scan_gap_at_one_k_point_ev": 1.482}, "mean_of_all_stacks": {"electron_barrier_ev": 0.521, "hole_barrier_ev": 2.227, "percent_with_a_gap": 100.0}, "partly_crystallised": false, "strongest_bragg_peak_of_the_cations": 0.27, "closest_pair_across_without_hydrogen": {"atoms": "S–O", "angstrom": 2.89}, "hydrogens_on_no_anion": 0, "oxygens_with_two_or_more_hydrogens": 0, "quench_ps": 14.1, "structure_from_learned_potential": {"lattice_angstrom": [[11.0, 0.0, 0.0], [-5.5, 9.526, 0.0], [0.0, 0.0, 23.636]], "sites_fractional": [["Mo", 0.163, 0.6627, 0.0577], ["S", 0.827, 0.3285, 0.9918], ["S", 0.8279, 0.3274, 0.1234], ["Mo", 0.3283, 0.9945, 0.0578], ["S", 0.9962, 0.6623, 0.993], ["S", 0.995, 0.6617, 0.1234], ["Mo", 0.1604, 0.1614, 0.0572], ["S", 0.8277, 0.8274, 0.992], ["S", 0.8276, 0.8292, 0.1234], ["Mo", 0.3282, 0.4951, 0.0574], ["S", 0.994, 0.1614, 0.9912], ["S", 0.9937, 0.1615, 0.123], ["Mo", 0.4962, 0.829, 0.0566], ["S", 0.1616, 0.4954, 0.9916], ["S", 0.1611, 0.4957, 0.1227], ["Mo", 0.4929, 0.3263, 0.0584], ["S", 0.1608, 0.9941, 0.9919], ["S", 0.1612, 0.9962, 0.1232], ["Mo", 0.6605, 0.6616, 0.0579], ["S", 0.3283, 0.3279, 0.9918], ["S", 0.3259, 0.3278, 0.1234], ["Mo", 0.8275, 0.9951, 0.0572], ["S", 0.4951, 0.6612, 0.9914], ["S", 0.4942, 0.6629, 0.1231], ["Mo", 0.6614, 0.1609, 0.0576], ["S", 0.3286, 0.8289, 0.9914], ["S", 0.3314, 0.8288, 0.1226], ["Mo", 0.8279, 0.4939, 0.0579], ["S", 0.4944, 0.1612, 0.9923], ["S", 0.4949, 0.1604, 0.1238], ["Mo", 0.9946, 0.8285, 0.058], ["S", 0.6584, 0.4924, 0.9934], ["S", 0.6615, 0.4949, 0.1234], ["Mo", 0.9941, 0.3278, 0.0573], ["S", 0.6623, 0.9961, 0.9912], ["S", 0.6615, 0.9948, 0.1229], ["Ti", 0.3469, 0.0875, 0.4813], ["O", 0.5357, 0.8125, 0.8197], ["O", 0.2075, 0.7145, 0.8122], ["Ti", 0.5351, 0.4163, 0.4752], ["Ti", 0.261, 0.1087, 0.6874], ["O", 0.0819, 0.2887, 0.3567], ["Ti", 0.903, 0.2432, 0.8031], ["Ti", 0.0992, 0.7499, 0.5134], ["O", 0.9031, 0.3657, 0.2826], ["O", 0.3948, 0.2356, 0.4281], ["Ti", 0.8024, 0.6463, 0.5547], ["O", 0.9188, 0.1258, 0.5919], ["Ti", 0.0557, 0.0417, 0.8097], ["O", 0.0661, 0.3878, 0.7733], ["O", 0.6216, 0.7805, 0.4447], ["O", 0.927, 0.526, 0.7884], ["Ti", 0.9891, 0.2961, 0.5634], ["O", 0.8244, 0.293, 0.5328], ["O", 0.1144, 0.6417, 0.4482], ["O", 0.2505, 0.5335, 0.4115], ["O", 0.8826, 0.5258, 0.3803], ["O", 0.2713, 0.8199, 0.552], ["O", 0.5493, 0.274, 0.8533], ["O", 0.3605, 0.3275, 0.3376], ["O", 0.8447, 0.2895, 0.398], ["O", 0.8299, 0.2999, 0.8553], ["O", 0.3742, 0.1741, 0.7476], ["O", 0.5938, 0.6599, 0.7062], ["O", 0.0746, 0.0766, 0.7318], ["O", 0.4776, 0.3852, 0.5513], ["O", 0.7679, 0.9724, 0.6777], ["O", 0.1891, 0.3581, 0.5542], ["O", 0.4588, 0.9104, 0.2978], ["O", 0.4576, 0.0559, 0.4045], ["O", 0.1592, 0.165, 0.6356], ["Ti", 0.3977, 0.7649, 0.5689], ["Zr", 0.9045, 0.1407, 0.4124], ["O", 0.9685, 0.8542, 0.8236], ["O", 0.1877, 0.8351, 0.2261], ["O", 0.5736, 0.9276, 0.5509], ["O", 0.1889, 0.9112, 0.4638], ["O", 0.3776, 0.6475, 0.5129], ["O", 0.9471, 0.1145, 0.8308], ["O", 0.9013, 0.6079, 0.4917], ["O", 0.322, 0.648, 0.7379], ["O", 0.2513, 0.1359, 0.5251], ["O", 0.6495, 0.1643, 0.6234], ["Zr", 0.7509, 0.4346, 0.8414], ["Ti", 0.6525, 0.1232, 0.5366], ["O", 0.1068, 0.1197, 0.4173], ["O", 0.9375, 0.8962, 0.6407], ["Zr", 0.7805, 0.6197, 0.412], ["O", 0.9831, 0.8361, 0.5281], ["O", 0.7727, 0.1804, 0.7434], ["O", 0.0045, 0.6808, 0.5953], ["O", 0.3409, 0.4161, 0.4603], ["Ti", 0.3112, 0.3045, 0.5894], ["Ti", 0.4079, 0.8333, 0.7807], ["O", 0.7414, 0.0145, 0.3642], ["Ti", 0.4716, 0.2016, 0.3547], ["O", 0.5114, 0.1532, 0.5248], ["Zr", 0.9057, 0.4353, 0.463], ["Ti", 0.0294, 0.9492, 0.4635], ["Ti", 0.5317, 0.5039, 0.3166], ["O", 0.7127, 0.0707, 0.4715], ["O", 0.6269, 0.1714, 0.3299], ["O", 0.9963, 0.3807, 0.6326], ["Ti", 0.0847, 0.4069, 0.2986], ["O", 0.9282, 0.8223, 0.4126], ["Ti", 0.0851, 0.5642, 0.6182], ["O", 0.8268, 0.592, 0.8943], ["O", 0.8921, 0.0035, 0.4784], ["Ti", 0.3944, 0.1375, 0.8216], ["Ti", 0.4539, 0.6361, 0.4101], ["Ti", 0.974, 0.0642, 0.6586], ["O", 0.2227, 0.1117, 0.8463], ["Ti", 0.245, 0.2964, 0.3967], ["Ti", 0.7003, 0.5693, 0.7182], ["O", 0.6772, 0.6027, 0.4961], ["O", 0.5229, 0.7562, 0.6282], ["O", 0.5619, 0.5304, 0.4057], ["O", 0.4008, 0.2072, 0.6329], ["O", 0.1812, 0.9192, 0.6811], ["O", 0.7319, 0.4543, 0.5749], ["O", 0.358, 0.4381, 0.6496], ["O", 0.4179, 0.7943, 0.3989], ["Ti", 0.559, 0.9839, 0.3628], ["Ti", 0.089, 0.5616, 0.7622], ["O", 0.8888, 0.7151, 0.7269], ["Ti", 0.7093, 0.7912, 0.639], ["O", 0.5095, 0.4986, 0.2405], ["O", 0.1665, 0.5858, 0.3188], ["O", 0.0682, 0.6314, 0.6907], ["Ti", 0.6673, 0.0677, 0.6887], ["Ti", 0.7024, 0.8976, 0.5], ["O", 0.6654, 0.5188, 0.7887], ["O", 0.5016, 0.9424, 0.7168], ["O", 0.7337, 0.8033, 0.5618], ["Ti", 0.2964, 0.9161, 0.2881], ["O", 0.2736, 0.6303, 0.6249], ["O", 0.1945, 0.8297, 0.3494], ["Ti", 0.4052, 0.6074, 0.6783], ["O", 0.0793, 0.5219, 0.5378], ["O", 0.6546, 0.3971, 0.6848], ["O", 0.4007, 0.9747, 0.8194], ["O", 0.6795, 0.3923, 0.452], ["O", 0.4572, 0.6158, 0.3348], ["Ti", 0.6028, 0.3154, 0.6178], ["O", 0.1769, 0.3864, 0.24], ["O", 0.3555, 0.1013, 0.2979], ["O", 0.0264, 0.3228, 0.472], ["Ti", 0.2236, 0.6973, 0.3834], ["Ti", 0.2149, 0.4833, 0.4896], ["O", 0.6214, 0.3862, 0.3301], ["Ti", 0.7819, 0.3534, 0.3368], ["Ti", 0.0087, 0.768, 0.6679], ["O", 0.7322, 0.6591, 0.3277], ["O", 0.7561, 0.6499, 0.6336], ["H", 0.5381, 0.4532, 0.213], ["H", 0.1274, 0.7344, 0.2235], ["H", 0.7915, 0.7309, 0.3015], ["H", 0.2775, 0.4261, 0.2364], ["H", 0.8708, 0.6875, 0.88], ["H", 0.9295, 0.7892, 0.7912], ["H", 0.1704, 0.7602, 0.8355], ["H", 0.5646, 0.7473, 0.8072]]}, "structure_after_r2scan": {"lattice_angstrom": [[11.0, 0.0, 0.0], [-5.5, 9.526, 0.0], [0.0, 0.0, 23.636]], "sites_fractional": [["Mo", 0.1754, 0.637, 0.0516], ["S", 0.8417, 0.303, 0.9869], ["S", 0.8419, 0.3027, 0.1188], ["Mo", 0.3409, 0.9692, 0.0517], ["S", 0.008, 0.6354, 0.9861], ["S", 0.0092, 0.6374, 0.118], ["Mo", 0.1739, 0.1366, 0.0512], ["S", 0.8415, 0.8042, 0.9855], ["S", 0.8405, 0.8025, 0.1174], ["Mo", 0.3418, 0.4701, 0.0512], ["S", 0.0075, 0.1371, 0.9853], ["S", 0.0077, 0.1359, 0.1178], ["Mo", 0.5086, 0.8034, 0.0507], ["S", 0.1743, 0.4697, 0.9854], ["S", 0.1761, 0.4713, 0.1173], ["Mo", 0.5059, 0.3007, 0.0525], ["S", 0.1745, 0.9696, 0.9851], ["S", 0.1739, 0.9708, 0.117], ["Mo", 0.6744, 0.6361, 0.0509], ["S", 0.3416, 0.3027, 0.9855], ["S", 0.3392, 0.3027, 0.1179], ["Mo", 0.8411, 0.9701, 0.0516], ["S", 0.5083, 0.6362, 0.9846], ["S", 0.5085, 0.6374, 0.1169], ["Mo", 0.6745, 0.1364, 0.0525], ["S", 0.341, 0.8033, 0.985], ["S", 0.3431, 0.8032, 0.1171], ["Mo", 0.8419, 0.4691, 0.0526], ["S", 0.5079, 0.1358, 0.9861], ["S", 0.5064, 0.1345, 0.1186], ["Mo", 0.0077, 0.8031, 0.0514], ["S", 0.6724, 0.4643, 0.9867], ["S", 0.6736, 0.4696, 0.1177], ["Mo", 0.0084, 0.3033, 0.0522], ["S", 0.6754, 0.9717, 0.9853], ["S", 0.6741, 0.9687, 0.1178], ["Ti", 0.35, 0.0725, 0.4719], ["O", 0.5204, 0.8538, 0.8294], ["O", 0.1827, 0.7231, 0.8132], ["Ti", 0.5357, 0.4184, 0.4784], ["Ti", 0.2438, 0.1156, 0.6901], ["O", 0.0813, 0.2981, 0.3597], ["Ti", 0.875, 0.2754, 0.8035], ["Ti", 0.1012, 0.7544, 0.5178], ["O", 0.9054, 0.3742, 0.2858], ["O", 0.3964, 0.2378, 0.4253], ["Ti", 0.8084, 0.6489, 0.5581], ["O", 0.9088, 0.1318, 0.5908], ["Ti", 0.0247, 0.0665, 0.8105], ["O", 0.0583, 0.4089, 0.7781], ["O", 0.6472, 0.7933, 0.4455], ["O", 0.877, 0.4906, 0.7869], ["Ti", 0.9902, 0.307, 0.565], ["O", 0.8222, 0.2993, 0.5342], ["O", 0.129, 0.602, 0.4462], ["O", 0.2952, 0.5298, 0.4084], ["O", 0.8856, 0.5306, 0.3849], ["O", 0.2755, 0.8265, 0.5558], ["O", 0.5096, 0.2851, 0.8607], ["O", 0.3691, 0.3492, 0.3369], ["O", 0.8451, 0.2914, 0.4009], ["O", 0.7834, 0.2969, 0.8607], ["O", 0.3531, 0.193, 0.7505], ["O", 0.6019, 0.6774, 0.7063], ["O", 0.0593, 0.0987, 0.7333], ["O", 0.476, 0.3784, 0.5576], ["O", 0.7589, 0.9902, 0.6788], ["O", 0.1906, 0.3751, 0.561], ["O", 0.4653, 0.9181, 0.2962], ["O", 0.4523, 0.0544, 0.4034], ["O", 0.1511, 0.183, 0.6376], ["Ti", 0.4001, 0.7705, 0.5716], ["Zr", 0.9111, 0.145, 0.4147], ["O", 0.9302, 0.8782, 0.8222], ["O", 0.2029, 0.8425, 0.2254], ["O", 0.5745, 0.932, 0.5501], ["O", 0.1876, 0.8863, 0.4605], ["O", 0.3781, 0.6482, 0.5168], ["O", 0.9158, 0.1418, 0.8273], ["O", 0.9117, 0.6167, 0.4917], ["O", 0.3364, 0.6773, 0.743], ["O", 0.226, 0.1016, 0.5082], ["O", 0.6339, 0.1697, 0.6217], ["Zr", 0.7142, 0.4372, 0.8489], ["Ti", 0.6525, 0.1277, 0.5371], ["O", 0.1035, 0.1244, 0.4139], ["O", 0.9295, 0.9137, 0.6479], ["Zr", 0.7873, 0.6317, 0.4169], ["O", 0.9963, 0.8457, 0.5335], ["O", 0.756, 0.2041, 0.7405], ["O", 0.0045, 0.6856, 0.5994], ["O", 0.3137, 0.3801, 0.472], ["Ti", 0.3129, 0.3314, 0.6004], ["Ti", 0.3902, 0.8546, 0.7842], ["O", 0.7452, 0.0198, 0.3653], ["Ti", 0.472, 0.2083, 0.3544], ["O", 0.5054, 0.1476, 0.5202], ["Zr", 0.9113, 0.4391, 0.4646], ["Ti", 0.0478, 0.9688, 0.4694], ["Ti", 0.5451, 0.5091, 0.3141], ["O", 0.7213, 0.0761, 0.4737], ["O", 0.6281, 0.1783, 0.3322], ["O", 0.9941, 0.3849, 0.636], ["Ti", 0.0819, 0.3964, 0.2967], ["O", 0.9328, 0.8286, 0.4199], ["Ti", 0.0841, 0.5696, 0.6222], ["O", 0.8224, 0.6184, 0.8871], ["O", 0.9042, 0.0132, 0.4836], ["Ti", 0.3592, 0.1516, 0.8252], ["Ti", 0.4887, 0.6671, 0.4018], ["Ti", 0.963, 0.0841, 0.6614], ["O", 0.1896, 0.1314, 0.848], ["Ti", 0.2525, 0.3076, 0.3991], ["Ti", 0.692, 0.5722, 0.7204], ["O", 0.6781, 0.6038, 0.5012], ["O", 0.525, 0.7791, 0.6341], ["O", 0.5562, 0.5321, 0.4111], ["O", 0.3824, 0.2061, 0.635], ["O", 0.1621, 0.9252, 0.6864], ["O", 0.7342, 0.4624, 0.5773], ["O", 0.3663, 0.4567, 0.657], ["O", 0.4256, 0.8016, 0.3982], ["Ti", 0.5652, 0.993, 0.3607], ["Ti", 0.054, 0.5666, 0.7677], ["O", 0.8814, 0.7154, 0.734], ["Ti", 0.714, 0.8067, 0.6433], ["O", 0.5363, 0.4949, 0.239], ["O", 0.1895, 0.5761, 0.3162], ["O", 0.0565, 0.6349, 0.6946], ["Ti", 0.6518, 0.0806, 0.6888], ["Ti", 0.7143, 0.9075, 0.5035], ["O", 0.6371, 0.5113, 0.7886], ["O", 0.4876, 0.9635, 0.7205], ["O", 0.731, 0.8067, 0.5662], ["Ti", 0.2986, 0.9165, 0.2899], ["O", 0.2745, 0.6386, 0.6296], ["O", 0.1967, 0.8116, 0.3489], ["Ti", 0.4089, 0.6329, 0.6841], ["O", 0.0756, 0.5309, 0.5423], ["O", 0.6307, 0.4044, 0.6812], ["O", 0.3606, 0.9866, 0.8198], ["O", 0.6769, 0.3937, 0.456], ["O", 0.5119, 0.6585, 0.3287], ["Ti", 0.5854, 0.3201, 0.6147], ["O", 0.1493, 0.3459, 0.2376], ["O", 0.3477, 0.1009, 0.3017], ["O", 0.0294, 0.3261, 0.4759], ["Ti", 0.2322, 0.6825, 0.3808], ["Ti", 0.2227, 0.4876, 0.4879], ["O", 0.6265, 0.3935, 0.3339], ["Ti", 0.7882, 0.3629, 0.341], ["Ti", 0.9912, 0.77, 0.6711], ["O", 0.7498, 0.6598, 0.3301], ["O", 0.7764, 0.6686, 0.638], ["H", 0.5863, 0.4836, 0.2076], ["H", 0.1282, 0.7493, 0.2161], ["H", 0.7772, 0.7538, 0.318], ["H", 0.24, 0.3562, 0.2294], ["H", 0.8515, 0.7123, 0.8732], ["H", 0.9112, 0.813, 0.7901], ["H", 0.1536, 0.7726, 0.8386], ["H", 0.5592, 0.7932, 0.8235]]}, "definitions": "The barrier for holes is the channel's valence edge less the insulator's, and that for electrons is the insulator's conduction edge less the channel's. By our own rule, the glass's valence edge passes over one filled level for every 20 anions, which in oxides usually puts it 0.2 to 0.7 eV under the highest, and with nitrogen can put it further. Its conduction edge passes over up to as many empty levels that are spread over fewer than ten atoms.", "run_times": ["r²SCAN and HSE06 on the channel in our DFT code, 2 runs (3 to 12 atoms): 8 to 30 s each on 16 vCPUs (AMD EPYC, Intel Xeon).", "melt, quench and vibrations of the glass with PET-MAD, 6 runs (102 atoms): 1,871 to 3,181 s each on 4 vCPUs (AMD EPYC).", "r²SCAN relaxation of the glass in our DFT code, 6 runs (102 atoms): 281 to 571 s each on 16 vCPUs (AMD EPYC, Intel Xeon).", "levels of the glass in our DFT code, once with HSE06 and twice with dielectric-dependent PBE0, 6 runs (102 atoms): 290 to 470 s each on 16 vCPUs (AMD EPYC, Intel Xeon).", "melt and quench of the film with PET-MAD, 16 runs (126 atoms): 878 to 4,429 s each on 4 vCPUs (AMD EPYC, Intel Xeon).", "relaxation of the sheet on the film with PET-MAD and D3, 16 runs (162 atoms): 410 to 1,611 s each on 4 vCPUs (AMD EPYC, Intel Xeon).", "r²SCAN+rVV10 relaxation of the stack in our DFT code, 15 runs (162 atoms): 62 to 128 s each on 16 vCPUs (AMD EPYC, Intel Xeon).", "r²SCAN+rVV10 relaxation of the stack in our DFT code, with no result as it stopped with an error, 2 runs: 146 to 153 s each on 16 vCPUs (AMD EPYC)."]}